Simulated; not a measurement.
{"formula": "Mg2CdZn2Te5", "space_group": "I-4m2", "property": "Bader charges", "method": {"name": "r²SCAN+rVV10, with Bader's analysis of the density", "program": "our DFT code", "known_error": "In our tests on over 100 crystals, our DFT code's and VASP's mean charges of an element differed by 0.01 e in the median, and by about 0.3 e at most, in perchlorates, where our DFT code's match a calculation with all the electrons."}, "notes": ["Sites are numbered by element in the order of the structure's list, and are given only where an element's atoms differ by 0.05 e or more.", "A Bader charge is not an oxidation state: in a salt it's usually smaller, and in an alloy it also counts how the atoms share the space.", "Our own script averages the atoms' charges, and gives any maximum of the density on a bond between two like atoms of a non-metal or metalloid to those atoms.", "The values leave out spin–orbit coupling.", "The remaining notes are on the crystal's structure and ground state.", "The gap in r²SCAN+rVV10 is typically 20 to 30% too narrow, by our tests.", "With spin–orbit coupling a gap in r²SCAN+rVV10 is usually too narrow, so it needn't be nearer the real one than the gap without."], "values": {"mean_charges_e": {"Mg": 1.6, "Cd": 0.59, "Zn": 0.62, "Te": -1.01}, "charges_of_unlike_sites_e": {"Te1": -1.61, "Te2": -0.6, "Te3": -1.11}, "mean_basin_volumes_Å3": {"Mg": 7.5, "Cd": 24.2, "Zn": 17.3, "Te": 48.2}}, "structure": {"cell": {"a": 4.445, "c": 31.855}, "sites": [["Mg", "4e", 0, 0, 0.1979], ["Cd", "2a", 0, 0, 0], ["Zn", "4e", 0, 0, 0.4005], ["Te", "2c", 0, 0.5, 0.25], ["Te", "4f", 0, 0.5, 0.0538], ["Te", "4f", 0, 0.5, 0.6457]], "relaxed_in": "r²SCAN+rVV10", "starting_structure": "a calculated one, made by putting other elements into a structure from the Materials Project or the Crystallography Open Database and relaxing it with the learned potential PET-OMat"}, "ground_state": {"method": "r²SCAN+rVV10", "program": "our DFT code", "energy_above_hull_meV_per_atom": 15, "magnetic_order": "none"}, "run_times": {"this_property": ["Our DFT code, r²SCAN+rVV10 single point with Bader charges (10 atoms, 144 k-points): 49 s on 4 vCPUs (Intel Xeon)."]}}